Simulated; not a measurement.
{"formula": "RbFe(HPO3)2", "space_group": "P6_3mc", "property": "a calculation that gave no result", "of": {"calculation": "a switching path"}, "method": {"name": "a switching path, for the crystal as relaxed in r²SCAN+U (U = 2.5 eV on Fe)", "program": "The DFT code for the ground state"}, "notes": ["The remaining notes are on the crystal's structure and ground state.", "In our tests on oxides, the gap in r²SCAN with a U missed measured ones by 0.5 eV on average, and was about as often too wide as too narrow.", "r²SCAN+U can choose the wrong magnetic order, or give one to a crystal that really has none."], "structure": {"cell": {"a": 5.357, "c": 12.729}, "sites": [["Rb", "2b", "1/3", "2/3", 0], ["Fe", "2b", "1/3", "2/3", 0.2948], ["H", "2a", 0, 0, 0.24], ["H", "2b", "1/3", "2/3", 0.5602], ["P", "2a", 0, 0, 0.3492], ["P", "2b", "1/3", "2/3", 0.6705], ["O", "6c", 0.1569, 0.8431, 0.3875], ["O", "6c", 0.4917, 0.5083, 0.7016]], "relaxed_in": "r²SCAN+U (U = 2.5 eV on Fe)", "starting_structure": "a calculated one from the Materials Cloud three-dimensional crystals database, as copied in the data set Massive Atomic Diversity"}, "ground_state": {"method": "r²SCAN+U", "program": "dft", "energy_above_hull_meV_per_atom": 26, "magnetic_order": "antiferromagnetic"}, "notes_on_the_results": {"notes": ["The polarisation would be the change from a reference, a non-polar structure halfway to the reversed crystal, and each one that DFT was given couldn't be relaxed, or changed too far as it relaxed. The search found only far references, which take a large shear, or a shift of over 1.2 Å for some atom or 0.56 Å as a root mean square. A real crystal may well not switch by so long a route. Of four far references that were found, DFT was given only the nearest two."]}, "run_times": {"this_calculation": ["The learned potential PET-OMat, screening of polarisation-switching paths (48 atoms, 4 paths): 2.2 min on 4 vCPUs (Intel Xeon).", "r²SCAN+U relaxation, 4 runs (48 atoms, spin-polarised): from 16 s (16 k-points, 2 steps) to 2.7 min (16 k-points, 30 steps) on 16 vCPUs, summing to 5.7 min.", "r²SCAN+U single point, 2 runs (48 atoms, 60 k-points, spin-polarised): 31 s to 2.0 min each on 16 vCPUs.", "r²SCAN+U relaxation, unconverged (48 atoms, 16 k-points, spin-polarised, 30 steps): 7.8 min on 16 vCPUs (Intel Xeon).", "Together these used 4.4 vCPU-hours."]}}